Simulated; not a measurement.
{"formula": "NaSc(SO4)2", "space_group": "C2/m", "property": "refractive index and optical absorption", "method": {"name": "r²SCAN by independent particles, moved to HSE06's gap, without excitons, local fields, phonons or spin–orbit coupling", "program": "dft", "known_error": "In our tests on 54 crystals with direct gaps over 1.2 eV, it missed the refractive index measured below the gap by 3% on average, while Abbe numbers were about a quarter too high, and absorption near the edge was often only half the measured."}, "notes": ["The onsets share the error of HSE06's gap. In our tests on 19 crystals other than halides to which it gave over 6 eV, HSE06 missed the measured gap, mostly an edge of absorption, by 0.65 eV on average, and was usually too narrow.", "Coordinates of k are in the reciprocal axes of the conventional cell.", "The remaining notes are on the crystal's structure and ground state.", "The gap in r²SCAN is typically 20 to 30% too narrow, by our tests."], "structure": {"cell": {"a": 8.259, "b": 5.307, "c": 7.164, "beta": 90.07}, "sites": [["Na", "2a", 0, 0, 0], ["Sc", "2c", 0, 0, 0.5], ["S", "4i", 0.3555, 0, 0.2679], ["O", "4i", 0.2399, 0, 0.4262], ["O", "4i", 0.2771, 0, 0.0885], ["O", "8j", 0.0392, 0.2722, 0.7107]], "relaxed_in": "r²SCAN", "starting_structure": "a calculated one, made by putting other elements into a structure from the Materials Project or the Crystallography Open Database and relaxing it with the learned potential PET-OMat"}, "values": {"refractive_index_at_long_wavelengths": 1.61, "electronic_permittivity": 2.59, "refractive_index_at_589_nm": 1.62, "refractive_index_at_589_nm_by_polarisation": {"along b": 1.62, "at 39° from a": 1.62, "at 39° from c": 1.63}, "birefringence_at_long_wavelengths": 0.014, "birefringence_at_589_nm": 0.014, "abbe_number": 60, "onset_of_direct_absorption_at_1_per_μm_eV": 6.4, "onset_above_band_gap_eV": 0.22, "onset_of_direct_absorption_at_10_per_μm_eV": 6.75, "direct_absorption_at_589_nm_per_μm": 0, "efficiency_of_an_ideal_solar_cell_0.5_μm_thick_by_direct_absorption_percent": 0.0}, "measured": ["Measured on NaSc(SO4)2 (β): refractive index 1.569 (single crystal, at 589 nm, greatest principal value).", "Measured on NaSc(SO4)2 (β): refractive index 1.565 (single crystal, at 589 nm, least principal value)."], "ground_state": {"method": "r²SCAN", "program": "dft", "energy_above_hull_meV_per_atom": 1, "magnetic_order": "none"}, "notes_on_the_results": {"notes": ["Every transition is moved up by 1.49 eV, which makes the least direct gap 6.18 eV, as in HSE06. That is also its band gap.", "The transition across r²SCAN's least direct gap, at the zone-boundary point k = (1, 0, 0), is forbidden or nearly so: its Kane energy 2|p|²/m is under 0.01 eV. No transition at that point up to 3.0 eV higher has a mean Kane energy of 1 eV.", "Some polarisation reaches 1 per μm at 6.35 eV, and at 6.68 eV all of them do, a spread of 0.33 eV. The first polarisation lies along b and the last at 13° from a, 90° apart.", "Up to 13 eV, the mean ε₂, smoothed by 0.1 eV, has peaks of 2.2 at 7.3 eV, 2.2 at 9.0 eV and 3.6 at 12.1 eV."]}, "run_times": {"this_property": ["HSE06 single point with band energies (12 atoms, 36 k-points, bands at 6 k-points): 15 s on 16 vCPUs (Intel Xeon).", "r²SCAN single point with independent-particle optics (12 atoms, 96 k-points, 24-point k-mesh for the optics, 80 bands, k·p interpolation between the k-points): 30 s on 4 vCPUs (Intel Xeon).", "r²SCAN single point with independent-particle optics (12 atoms, 96 k-points, 1 k-point for the optics, 28 empty bands): 14 s on 4 vCPUs (Intel Xeon).", "Together these used 6.9 vCPU-minutes."]}}